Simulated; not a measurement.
{"formula": "NH4CaCl3", "space_group": "Pmc2_1", "property": "band gap under pressure", "method": {"name": "r²SCAN, from cells of slightly less and more volume with the shape and atoms relaxed, at 0 K", "program": "dft", "known_error": "In our tests of r²SCAN on nine mostly stiff crystals without moments, the gap's dE/d ln V was on average 1.0 eV from the measured one and its dE/dP 7 meV per GPa, though a soft crystal's error per GPa can be many times that."}, "notes": ["The remaining notes are on the crystal's structure and ground state.", "The gap in r²SCAN is typically 20 to 30% too narrow, by our tests."], "values": {"gap_slope_with_pressure_meV_per_GPa": 95.5, "gap_slope_with_log_volume_eV": -2.62, "least_direct_gap_slope_with_log_volume_eV": -2.62, "hydrostatic_bulk_modulus_GPa": 27.5}, "structure": {"cell": {"a": 5.451, "b": 7.391, "c": 7.371}, "sites": [["Ca", "2a", 0, 0.2504, 0], ["N", "2b", 0.5, 0.2745, 0.4932], ["H", "2b", 0.5, 0.2578, 0.3549], ["H", "2b", 0.5, 0.4111, 0.5185], ["H", "4c", 0.3444, 0.217, 0.5473], ["Cl", "2a", 0, 0.0764, 0.6729], ["Cl", "2a", 0, 0.4381, 0.3125], ["Cl", "2b", 0.5, 0.258, 0.021]], "relaxed_in": "r²SCAN", "starting_structure": "a calculated one from the Alexandria database"}, "ground_state": {"method": "r²SCAN", "program": "dft", "energy_above_hull_meV_per_atom": 0, "band_gap_eV": 5.7, "magnetic_order": "none"}, "notes_on_the_results": {"notes": ["With 2% less and more volume (steps of 0.02 in ln V), and the shape and atoms relaxed, the pressure changes by +0.57 and −0.52 GPa, which is a bulk modulus of 27.5 GPa. Each 1% of volume changes a by 0.24%, b by 0.40% and c by 0.36%.", "The r²SCAN gap changes by +52 meV when squeezed and by −53 meV when stretched, so dE/d ln V is −2.62 eV and dE/dP is 95.5 meV per GPa.", "The gap stays direct, so the least direct gap has nearly the same slope."]}, "run_times": {"this_property": ["r²SCAN relaxation in a fixed cell, 6 runs (18 atoms, 128 k-points): from 12 s (1 step) to 51 s (5 steps) on 16 vCPUs (Intel Xeon), summing to 2.3 min.", "r²SCAN single point with band energies, 3 runs (18 atoms, bands at 47 k-points): from 11 s (45 k-points) to 20 s (48 k-points) on 16 vCPUs (Intel Xeon), summing to 46 s.", "Together these used 49 vCPU-minutes."]}}